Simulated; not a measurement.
{"formula": "C32H26O8", "space_group": "P-1", "property": "Bader charges", "method": {"name": "r²SCAN+rVV10, with Bader's analysis of the density", "program": "our DFT code", "known_error": "In our tests on over 100 crystals, our DFT code's and VASP's mean charges of an element differed by 0.01 e in the median, and by about 0.3 e at most, in perchlorates, where our DFT code's match a calculation with all the electrons."}, "notes": ["Sites are numbered by element in the order of the structure's list, and are given only where an element's atoms differ by 0.05 e or more.", "A Bader charge is not an oxidation state: in a salt it's usually smaller, and in an alloy it also counts how the atoms share the space.", "Our own script averages the atoms' charges, and gives any maximum of the density on a bond between two like atoms of a non-metal or metalloid to those atoms."], "caution": "The crystal's structure or ground state is in some doubt; see the notes after the results.", "values": {"mean_charges_e": {"C": 0.22, "H": 0.09, "O": -1.19}, "charges_of_unlike_sites_e": {"C1": -0.01, "C2": 0.41, "C3": 0.46, "C4": -0.03, "C5": -0.03, "C6": -0.01, "C7": -0.01, "C8": -0.03, "C9": -0.01, "C10": -0.01, "C11": 1.65, "C12": -0.05, "C13": 0.58, "C14": -0.05, "C15": 0.01, "C16": 0.63, "H1": 0.05, "H2": 0.08, "H3": 0.08, "H4": 0.02, "H5": 0.06, "H6": 0.06, "H7": 0.03, "H8": 0.02, "H9": 0.05, "H10": 0.05, "H11": 0.04, "H12": 0.64, "H13": 0.04, "O1": -1.15, "O2": -1.18, "O3": -1.22, "O4": -1.2}, "mean_basin_volumes_Å3": {"C": 9.6, "H": 6.3, "O": 14.7}}, "structure": {"cell": {"a": 6.089, "b": 9.508, "c": 11.159, "alpha": 68.54, "beta": 80.27, "gamma": 85.92}, "sites": [["C", "2i", 0.0396, 0.0689, 0.1143], ["C", "2i", 0.0552, 0.7664, 0.6334], ["C", "2i", 0.0668, 0.2254, 0.7148], ["C", "2i", 0.0884, 0.2169, 0.0256], ["C", "2i", 0.0759, 0.6742, 0.9991], ["C", "2i", 0.1537, 0.8097, 0.2214], ["C", "2i", 0.1831, 0.9677, 0.8197], ["C", "2i", 0.2045, 0.9535, 0.1379], ["C", "2i", 0.2367, 0.86, 0.5326], ["C", "2i", 0.2328, 0.1178, 0.7336], ["C", "2i", 0.2357, 0.3859, 0.364], ["C", "2i", 0.2944, 0.7089, 0.9323], ["C", "2i", 0.3008, 0.4271, 0.568], ["C", "2i", 0.3469, 0.8516, 0.8439], ["C", "2i", 0.3624, 0.4464, 0.4361], ["C", "2i", 0.4367, 0.4779, 0.6326], ["H", "2i", 0.0604, 0.1672, 0.3219], ["H", "2i", 0.0389, 0.5625, 0.071], ["H", "2i", 0.1193, 0.674, 0.7113], ["H", "2i", 0.1671, 0.9478, 0.4537], ["H", "2i", 0.2569, 0.2422, 0.974], ["H", "2i", 0.2785, 0.7206, 0.2373], ["H", "2i", 0.3336, 0.9133, 0.5778], ["H", "2i", 0.3472, 0.789, 0.4907], ["H", "2i", 0.3732, 0.9803, 0.0873], ["H", "2i", 0.4024, 0.1462, 0.6849], ["H", "2i", 0.4241, 0.6227, 0.951], ["H", "2i", 0.4831, 0.4998, 0.7863], ["H", "2i", 0.516, 0.8767, 0.7928], ["O", "2i", 0.0681, 0.2979, 0.4351], ["O", "2i", 0.0954, 0.3742, 0.6343], ["O", "2i", 0.2888, 0.4116, 0.2465], ["O", "2i", 0.3664, 0.4548, 0.7587]], "relaxed_in": "r²SCAN+rVV10", "starting_structure": "a measured one from the Crystallography Open Database"}, "ground_state": {"method": "r²SCAN+rVV10", "program": "our DFT code", "energy_above_hull_meV_per_atom": 207, "magnetic_order": "none"}, "notes_on_the_results": {"notes": ["The remaining notes are on the crystal's structure and ground state.", "In our tests on crystals of molecules, so narrow a gap in r²SCAN+rVV10 was typically 25 to 40% narrower than HSE06's, which may itself be too narrow."]}, "run_times": {"this_property": ["Our DFT code, r²SCAN+rVV10 single point with Bader charges (66 atoms, 72 k-points): 40 s on 16 vCPUs (Intel Xeon)."]}}